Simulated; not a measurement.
{"formula": "Ag3Sc3AlSe8", "space_group": "R-3m", "property": "optical response and colour of a metal", "method": {"name": "r²SCAN", "program": "dft", "known_error": "In our tests on 21 metals, its reflectance near 633 nm missed the measured one by 4 percentage points in the median, but by 19 to 28 in copper, TiN and AuAl₂, and in an earlier test by 38 in VN."}, "notes": ["The spectrum is that of independent particles, without local fields or spin–orbit coupling. The free electrons' damping isn't calculated, but taken as 0.1 eV. The transitions between bands are smeared by 0.1 eV, and their lifetimes, which would smooth peaks and dips, are left out.", "A reflectance is a flat surface's at normal incidence, and the colour is that of its mirror reflection in daylight. They and ε are means over polarisations. The film is free-standing and has that mean ε, and the sunlight is AM1.5G. The sphere is far smaller than the wavelength, and a value for a range is a mean over photon energy.", "r²SCAN puts the filled d bands of Ag too high, so any transitions from them begin too low, in a true metal by some tenths of an eV.", "The lowest plasmon is taken as the first energy at which ε₁ rises through zero with an ε₂ under 2, or under 5 if that zero is sharp. The strongest peak of energy loss can lie far higher. Over 8 eV ε₁ often grazes zero, so the plasmon can be many eV wide, and another zero could have counted. Its energy hasn't been tested against measurement."], "structure": {"cell": {"a": 7.752, "c": 19.571}, "sites": [["Ag", "9d", 0.5, 0, 0.5], ["Sc", "9e", 0.5, 0, 0], ["Al", "3a", 0, 0, 0], ["Se", "6c", 0, 0, 0.2578], ["Se", "18h", 0.1586, 0.8414, 0.0755]], "relaxed_in": "r²SCAN", "starting_structure": "a calculated one from the Alexandria database"}, "values": {"unscreened_plasma_energy_of_free_electrons_eV": 2.32, "least_unscreened_plasma_energy_over_polarisations_eV": 2.25, "polarisation_of_plasmon_and_onset": "none, as they are those of the mean ε", "lowest_plasmon_eV": 16.49, "interband_onset_eV": null, "reflectance_percent": {"450 nm": 28, "550 nm": 29, "633 nm": 26, "650 nm": 25}, "permittivity_at_633_nm": {"ε1": 9.4, "ε2": 1.2}, "interband_ε2": {"0.5 eV": 8.5, "0.75 eV": 2.7, "1 eV": 1.4, "1.25 eV": 0.87, "1.5 eV": 0.54, "2 eV": 1.5, "3 eV": 4.8, "5 eV": 7.8}, "colour_CIELAB": {"L*": 60, "a*": -4, "b*": 0, "C*": 4}, "sunlight_absorbed_by_an_opaque_piece_percent": 73, "daylight_through_a_10_nm_film_percent": 61, "width_of_hyperbolic_range_eV": 0.0, "absorption_of_a_small_sphere_in_water_um2_per_um3": {"400 to 700 nm": 5.5, "700 to 1350 nm": 4.0}, "mean_interband_ε2_from_800_to_2500_nm": 2.0}, "ground_state": {"method": "r²SCAN", "program": "dft", "energy_above_hull_meV_per_atom": 86, "magnetic_order": "none"}, "notes_on_the_results": {"notes": ["The free electrons' plasma energy is 2.32 eV (2.4 across c and 2.3 along c). The mean ε₁ first rises through zero at 0.97 eV, but with an ε₂ of 2.2 that is too damped to count as a plasmon. With such a loss a zero counts only if its width is under a fifth of its energy, and this one's width is 0.26 eV, which depends on the assumed damping. The lowest zero that is sharp, or has little loss, is the plasmon at 16.49 eV. By axis, the lowest plasmons are: 0.93 eV across c and none under 8 eV (a zero at 1.06 eV is too damped) along c.", "Up to 8 eV, the mean ε₂ of the transitions between bands has a local peak of 11 at 4.0 eV. It is already over 1 at 0.3 eV, the lowest energy that is looked at, so no onset is given. But it falls under 1 higher up. Counting only energies below 5 eV, it stays there longest from 1.15 eV, and that stretch ends at 1.94 eV. A clear window, in which it stays under 1 just above the plasmon, is looked for only where the plasmon lies under 5 eV.", "At 633 nm, depending on the polarisation, it reflects 28% across c and 22% along c, a contrast of 6 points.", "Between 0.5 and 5 eV, a small sphere of it in water absorbs with its most prominent peak at 0.81 eV, where its cross-section for each volume is 26 μm² per μm³ and ε is −2.8 + 2.7i for the polarisation that absorbs most. By 5 eV that cross-section has risen further, to 46. The sphere's plasmon needs ε₁ near −3.5 and a small ε₂.", "From 6.44 eV to 7.17 eV, ε₁ is negative for one polarisation and positive for another, and that is the widest of several such stretches. But to count as hyperbolic it has to be larger in size than ε₂ in both, and no such range is 0.05 eV wide. Within that stretch it comes nearest at 6.66 eV, where ε is 1.0 + 6.3i across c and −1.3 + 7.9i along c.", "The remaining notes are on the crystal's structure and ground state.", "The ground state's Fermi level lies about 0.3 eV below a gap of about 1.1 eV, with 1 hole between them for every 15 atoms."]}, "run_times": {"this_property": ["r²SCAN single point with independent-particle optics (15 atoms, 6×6×6 k-mesh, 222 bands, k·p interpolation between the k-points): 4.2 min on 4 vCPUs (Intel Xeon)."]}}